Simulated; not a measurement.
{"title": "On β-Si₃N₄(0001) with 6.0 F and 6.0 NH per nm², AlCl(CH₃)₂ hands one Cl to one Si atom, and leaves with one of the surface's halogen atoms", "sort": "barrier of a ligand exchange", "process": "A model of a step in thermal atomic layer etching. Materials and reagents are varied systematically, so this pair needn't be a known or workable etch.", "equation": "F* + AlCl(CH₃)₂ → Cl* + AlF(CH₃)₂", "notation": "A star marks what is bound to the surface. Each gas is the one written molecule, though some would condense or form dimers, as those of Al and Ga do strongly.", "surface": "β-Si₃N₄(0001) with 6.0 F and 6.0 NH per nm². The reacting atom is one of the top Si atoms, chosen for its bonds to F. It starts with 3 N and 1 F as neighbours, of which 1 F is terminal. Only paths that hand the ligand to that atom were searched.", "series": [{"series": "On fluorides and fluorinated surfaces, AlCl(CH₃)₂ hands one Cl to a metal atom, and leaves with one of the surface's halogen atoms", "what_changes": "the surface", "here": "β-Si₃N₄(0001) with 6.0 F and 6.0 NH per nm²"}, {"series": "On β-Si₃N₄(0001) with 6.0 F and 6.0 NH per nm², a reagent hands one Cl to one Si atom, and leaves with one of the surface's halogen atoms", "what_changes": "the reagent", "here": "AlCl(CH₃)₂"}, {"series": "On β-Si₃N₄(0001) with 6.0 F and 6.0 NH per nm², a compound of Al hands one Cl to one Si atom, and leaves with one of the surface's halogen atoms", "what_changes": "the ligands that stay", "here": "AlCl(CH₃)₂"}, {"series": "On β-Si₃N₄(0001) with 6.0 F and 6.0 NH per nm², Al(CH₃)₂L hands one L to one Si atom, and leaves with one of the surface's halogen atoms", "what_changes": "the ligand L", "here": "Cl"}], "method": {"slab": "The slab was cut from the bulk crystal, with five atomic planes. Its lowest layers are held at the bulk's places, and their cut bonds are capped with H. Its top was annealed with the learned potential PET-MAD-S 1.6, and r²SCAN+rVV10 then chose among several forms. For this record DFT relaxed all but the 60 held atoms of the slab's 141 (Si₄₅N₆₀H₂₇F₉), in a periodic cell of 13.16 by 13.16 Å at 120° (1.50 nm²) that is 25 Å high.", "dft": "Plane-wave PAW DFT, with a cutoff of 570 eV (around which the plane waves fade out), the Γ point alone, Gaussian smearing of 0.02 eV and a dipole correction. Each gas is one molecule in a box, at the same cutoff. Structures were converged on r²SCAN+rVV10's own forces, to 0.03 eV/Å unless a doubt says otherwise, by our optimiser, in which a learned potential only chooses the next point. Each energy is then a single point with a search for lower electronic states, magnetic ones included. The values in HSE06-D3(BJ), rev-vdW-DF2, RPBE and ωB97M-V are such single points on r²SCAN+rVV10's structures, and not those methods' own minima or saddles. RPBE has no dispersion term, so can put a state that dispersion binds, as it does a large adsorbed molecule, far too high.", "search": "Paths were searched with the potential PET-MAD (PET-MAD-S 1.6, learned from r²SCAN without spin), with D3(BJ) added. From 1 choice of reacting atoms it relaxed 224 poses with the bonds half made, tried to climb from 32 of them to saddles, and drove the bonds from 20 other starts, and found 17 paths, repeats included. One of the lowest paths was then tried in DFT. Each saddle has a negative curvature in DFT, and was followed down on both sides. A lower path, or another reaction altogether, may exist. Any barrier between the gas and the path's start wasn't searched for in DFT. Where a path's products lie above its saddle, it was ranked mostly by their energy in the potential. The potential also searched for deeper bound states, from about 30 starts in which the ligand had already passed. By the potential, none was deep enough for its rise to the products to exceed the path's largest.", "clusters": "A value “on a cluster” is the slab's in ωB97M-V, plus the named method's less ωB97M-V's on C2H12AlClFN3Si, which is cut from each structure around the reacting atoms, with H on its 5 cut bonds. A gas is its own cluster. Those runs are the DFT code's, all-electron and scalar-relativistic, with the functionals in x2c-TZVPPall with added diffuse functions, and with no counterpoise correction. CCSD(T) is on restricted Hartree–Fock orbitals, with a frozen core and frozen natural orbitals, in x2c-TZVPPall, and MP2 adds the step to x2c-QZVPPall with diffuse functions, without extrapolating. Whatever the cluster leaves out, such as most of a molecule's binding by dispersion, stays the hybrid's. As a test of the cut, the change from r²SCAN+rVV10 to ωB97M-V in the barrier differs by 0.01 eV between cluster and slab, or 0% of that value.", "zero_point_terms": "They are harmonic, from the vibrations of 16 atoms at and around the reacting bonds, with all the others held.", "warnings": "The optimiser's points go through the program's interface for dynamics, which can warn of a trajectory's energy whenever the search jumps to an unrelated structure. A real change of electronic state at a given structure shows against its single point, and is then listed as a doubt."}, "known_errors": ["This sort missed our check against the temperatures at which chlorosilanes begin to exchange Cl for F on fluoride powders, which tests only an order. Over 14 cases, the path's highest point over the free reagent in r²SCAN+rVV10 put 16 of 22 like pairs (73%) in the measured order, where the mark was 75% and chance gives 50%. No other reagent or sort of surface was tested. Si(CH₃)₄, which doesn't react, lay above SiCl₄ on 5 of the 5 fluorides that have both values, where the mark was 5 of 6. No single step's measured barrier was found.", "A search with twice the effort and another seed led DFT to a highest saddle or a product over 0.1 eV lower in 8 of 28 repeated cases (by up to 1.19 eV), and to another sort of outcome in 3. On bare oxides alone, it found a lower one in 4 of 7. A finer k-mesh changed 14 cases' energies by 0.003 eV on average (0.4% of their mean size), and by at most 0.01.", "Molecules and crystals passed our check of the changes between like cases, against measured or tabulated enthalpies, which include the vibrations that these energies lack. r²SCAN+rVV10's mean errors, with their shares of the enthalpies' mean size, were 0.17 eV (5%) for 19 sublimations of halides, 0.10 eV (9%) for 13 gaseous dimers and adducts, 0.31 eV (33%) for 9 gas reactions that each exchange two to four F for Cl (half of it from InF₃ alone) and 0.33 eV (35%) for 4 reactions that form gaseous acetylacetonates. In the first two groups its values mostly lie above the enthalpies. On r²SCAN+rVV10's structures the four shares were 4, 8, 50 and 52% in HSE06-D3(BJ); 11, 10, 39 and 46% in rev-vdW-DF2; 43, 42, 41 and 53% in RPBE; 4, 5, 35 and 24% in ωB97M-V.", "Energies are electronic ones, extrapolated to no smearing, with no zero-point, thermal or entropy terms and no spin–orbit coupling. They hold for this slab and coverage, and the slab's size wasn't varied for this case."], "reacting_bonds": {"site_and_mechanism": "Al goes to a terminal F of the same Si atom", "bonds_to_form": ["Cl143–Si85", "Al142–F133"], "bonds_to_break": ["Al142–Cl143"], "bonds_free_to_break_or_stay": ["F133–Si85"]}, "outcome": "One saddle was found on the path. After that the atoms had to be dragged into the product's bonding, and fell out of it when they were let go, so the path's end is no minimum.", "values": [{"quantity": "barrier", "definition": "The energy of the saddle less that of the adsorbed complex. The path itself starts 0.10 eV above the latter, and no barrier between those two was calculated.", "eV": {"r²SCAN+rVV10": 1.55, "CCSD(T) on a cluster": 1.67, "HSE06-D3(BJ)": 1.59, "rev-vdW-DF2": 1.42, "RPBE": 1.59, "ωB97M-V": 1.57}, "agreement": "The slab's 4 methods with dispersion span 0.17 eV, or 11% of r²SCAN+rVV10's value.", "zero_point_term_to_add_eV": {"r²SCAN+rVV10": -0.01}}, {"quantity": "saddle's energy from the gas", "definition": "The energy of the saddle less that of the reactants apart. It's negative where the saddle lies below the gas's level.", "eV": {"r²SCAN+rVV10": 0.64, "CCSD(T) on a cluster": 0.76, "HSE06-D3(BJ)": 0.62, "rev-vdW-DF2": 0.67, "RPBE": 1.66, "ωB97M-V": 0.65}, "agreement": "The slab's 4 methods with dispersion agree on the sign, and span 0.05 eV, or 8% of r²SCAN+rVV10's value. RPBE, without dispersion, has the same sign as r²SCAN+rVV10.", "zero_point_term_to_add_eV": {"r²SCAN+rVV10": 0.03}}, {"quantity": "largest rise", "definition": "Each method's own largest rise from one state to a later one, between the reactants and the products, among the states that it calculated. In r²SCAN+rVV10 it's from the adsorbed complex to the saddle.", "eV": {"r²SCAN+rVV10": 1.55, "CCSD(T) on a cluster": 1.67, "HSE06-D3(BJ)": 1.59, "rev-vdW-DF2": 1.42, "RPBE": 1.66, "ωB97M-V": 1.57}, "agreement": "The slab's 4 methods with dispersion span 0.17 eV, or 11% of r²SCAN+rVV10's value.", "zero_point_term_to_add_eV": {"r²SCAN+rVV10": -0.01}}, {"quantity": "adsorption energy", "definition": "The energy of the adsorbed complex less that of the reactants apart. It's negative where the gas binds. That state is a chemically bound adduct, with Al142–F133 formed. Only places near the reacting sites were searched.", "eV": {"r²SCAN+rVV10": -0.9, "CCSD(T) on a cluster": -0.91, "HSE06-D3(BJ)": -0.97, "rev-vdW-DF2": -0.75, "RPBE": 0.07, "ωB97M-V": -0.92}, "agreement": "The slab's 4 methods with dispersion agree on the sign, and span 0.22 eV, or 24% of r²SCAN+rVV10's value. RPBE, without dispersion, has the opposite sign to r²SCAN+rVV10.", "zero_point_term_to_add_eV": {"r²SCAN+rVV10": 0.04}}, {"quantity": "reaction energy", "definition": "The energy of the products apart less that of the reactants apart. It's negative where the step releases energy. The surface after was relaxed from this path's end, and may not be in its lowest form.", "eV": {"r²SCAN+rVV10": 0.44, "CCSD(T) on a cluster": 0.4, "HSE06-D3(BJ)": 0.34, "rev-vdW-DF2": 0.34, "RPBE": 0.49, "ωB97M-V": 0.39}, "agreement": "The slab's 4 methods with dispersion agree on the sign, and span 0.10 eV, or 23% of r²SCAN+rVV10's value. RPBE, without dispersion, has the same sign as r²SCAN+rVV10.", "zero_point_term_to_add_eV": {"r²SCAN+rVV10": -0.02}}], "rate_constants": {"about": "log₁₀ of rates in s⁻¹ over one saddle at one site, by harmonic transition-state theory. Each takes its method's energies, and r²SCAN+rVV10's quantum vibrations of the atoms that the zero-point terms cover, with those under 50 cm⁻¹ raised to that. The spread is that of the methods with dispersion. It isn't the whole error, since tunnelling, other paths, anharmonic motion and the other atoms' entropy are left out. None is given where a barrier is too low for the theory, or from a molecule that the method binds by under 3kT. They haven't been checked against measurements, and aren't rates of growth or etching.", "tables": [{"of": "From the gas over the saddle. It's for a free site and an ideal gas at 1 Torr, and holds while adsorbed molecules mostly desorb again. None is given where they would mostly fill the site.", "rates": [{"celsius": 150, "log10_per_second": {"r²SCAN+rVV10": -8.9, "CCSD(T) on a cluster": -10.3, "HSE06-D3(BJ)": -8.7, "rev-vdW-DF2": -9.3, "RPBE": -21.0, "ωB97M-V": -9.0}, "spread_in_decades": 1.6}, {"celsius": 250, "log10_per_second": {"r²SCAN+rVV10": -7.3, "CCSD(T) on a cluster": -8.4, "HSE06-D3(BJ)": -7.1, "rev-vdW-DF2": -7.6, "RPBE": -17.1, "ωB97M-V": -7.4}, "spread_in_decades": 1.3}, {"celsius": 350, "log10_per_second": {"r²SCAN+rVV10": -6.2, "CCSD(T) on a cluster": -7.1, "HSE06-D3(BJ)": -6.0, "rev-vdW-DF2": -6.4, "RPBE": -14.4, "ωB97M-V": -6.2}, "spread_in_decades": 1.1}]}, {"of": "From the adsorbed complex over the saddle. The molecule can desorb instead, so this doesn't rank gases by how readily they react.", "rates": [{"celsius": 150, "log10_per_second": {"r²SCAN+rVV10": -6.4, "CCSD(T) on a cluster": -7.8, "HSE06-D3(BJ)": -7.0, "rev-vdW-DF2": -5.0, "RPBE": null, "ωB97M-V": -6.7}, "spread_in_decades": 2.8}, {"celsius": 250, "log10_per_second": {"r²SCAN+rVV10": -2.9, "CCSD(T) on a cluster": -4.1, "HSE06-D3(BJ)": -3.4, "rev-vdW-DF2": -1.7, "RPBE": null, "ωB97M-V": -3.1}, "spread_in_decades": 2.4}, {"celsius": 350, "log10_per_second": {"r²SCAN+rVV10": -0.6, "CCSD(T) on a cluster": -1.5, "HSE06-D3(BJ)": -0.9, "rev-vdW-DF2": 0.4, "RPBE": null, "ωB97M-V": -0.7}, "spread_in_decades": 1.9}]}]}, "notes": ["Where two minima follow each other on the path, the saddle between them wasn't located. They can differ in conformation or in bonding.", "The bond Al142–F133 is already made at the path's start, so the reagent is chemically bound there, and any barrier to that bond's forming is unknown."], "states": {"about": "All of these are r²SCAN+rVV10's, unless a key names another method. An atom's number is its place in the cell, and a bonded neighbour is any atom within about 1.3 times the sum of the covalent radii, which at a saddle can be a mere contact. Energies count from the surface before the step, with any arriving gas far away. An imaginary wavenumber is from DFT's curvature along a direction that the optimiser's model gave, so its size is a lower limit. Stiff vibrations are the harmonic ones above 1300 cm⁻¹, of the atoms around the reacting bonds alone. A slab's gap and edges are those of the whole thin slab at its k-points, surface states and underside included, so they aren't the material's own. Where a molecule has no bound empty level, its LUMO is a state of its box. The dipole is the whole cell's, and is positive where its positive end is on top.", "in_order": [{"state": "the surface before the step", "is": "a minimum", "lengths_Å": {"F133–Si85": 1.59}, "stiff_vibrations_per_cm": [3558], "bonded_neighbours_Å": {"Si85": "F133 1.59, N99 1.69, N94 1.71, N79 1.72", "F133": "Si85 1.59"}, "bader_charges_e": {"Si85": 3.27, "F133": -0.88}, "gap_eV": {"r²SCAN+rVV10": 4.66, "HSE06-D3(BJ)": 5.05}, "band_edges_from_the_vacuum_eV": {"r²SCAN+rVV10": {"highest_filled": -6.26, "lowest_empty": -1.6}, "HSE06-D3(BJ)": {"highest_filled": -6.92, "lowest_empty": -1.87}}, "dipole_e_Å": -0.94}, {"state": "the arriving gas", "is": "a molecule of AlC₂H₆Cl", "lengths_Å": {"Al142–Cl143": 2.11}, "bonded_neighbours_Å": {"Al142": "C148 1.94, C144 1.94, Cl143 2.11", "Cl143": "Al142 2.11"}, "bader_charges_e": {"Al142": 2.36, "Cl143": -0.85}, "homo_lumo_gap_eV": {"r²SCAN+rVV10": 5.82, "HSE06-D3(BJ)": 6.49}}, {"state": "the adsorbed complex", "is": "a minimum off the path, the lowest that was found with the gas whole, which may lie at another site", "energy_eV": -0.9, "lengths_Å": {"Al142–Cl143": 2.17, "Al142–F133": 1.97, "Al142–Si85": 3.53}, "bonded_neighbours_Å": {"Si85": "F133 1.64, N99 1.68, N94 1.70, N79 1.71", "F133": "Si85 1.64, Al142 1.97", "Al142": "C148 1.94, C144 1.94, F133 1.97, Cl143 2.17", "Cl143": "Al142 2.17"}, "bader_charges_e": {"Si85": 3.26, "F133": -0.93, "Al142": 2.42, "Cl143": -0.83, "sum over the atoms from the gas": 0.06}, "gap_eV": {"r²SCAN+rVV10": 4.66, "HSE06-D3(BJ)": 5.05}, "dipole_e_Å": -1.18}, {"state": "the path's start", "is": "a minimum", "energy_eV": -0.8, "lengths_Å": {"Cl143–Si85": 3.71, "Al142–F133": 1.99, "Al142–Cl143": 2.15, "F133–Si85": 1.65}}, {"state": "the saddle", "is": "a saddle", "energy_eV": 0.64, "lengths_Å": {"Cl143–Si85": 2.35, "Al142–F133": 1.76, "Al142–Cl143": 2.3, "F133–Si85": 2.37}, "angles_deg": {"Al142–Cl143–Si85": 96, "F133–Si85–Cl143": 68, "Cl143–Al142–F133": 80, "Si85–F133–Al142": 113}, "imaginary_wavenumber_per_cm": 151, "bonded_neighbours_Å": {"Si85": "N99 1.69, N94 1.71, N79 1.74, Cl143 2.35", "F133": "Al142 1.76", "Al142": "F133 1.76, C148 1.94, C144 1.94, Cl143 2.30", "Cl143": "Al142 2.30, Si85 2.35"}, "bader_charges_e": {"Si85": 3.12, "F133": -0.9, "Al142": 2.43, "Cl143": -0.79}, "gap_eV": {"r²SCAN+rVV10": 3.92, "HSE06-D3(BJ)": 4.81}, "dipole_e_Å": -0.93}, {"state": "intermediate 1", "is": "a minimum", "energy_eV": -0.31, "lengths_Å": {"Cl143–Si85": 2.13, "Al142–F133": 1.7, "Al142–Cl143": 2.54, "F133–Si85": 4.11}}, {"state": "the path's end", "is": "no minimum, but the point to which the atoms were dragged", "energy_eV": 0.21, "lengths_Å": {"Cl143–Si85": 2.07, "Al142–F133": 1.66, "Al142–Cl143": 3.85, "F133–Si85": 5.05}}, {"state": "the surface after the step", "is": "a minimum", "lengths_Å": {"Cl143–Si85": 2.07}, "stiff_vibrations_per_cm": [3560], "bonded_neighbours_Å": {"Si85": "N99 1.69, N94 1.72, N79 1.73, Cl143 2.07", "Cl143": "Si85 2.07"}, "bader_charges_e": {"Si85": 3.18, "Cl143": -0.79}, "gap_eV": {"r²SCAN+rVV10": 4.66, "HSE06-D3(BJ)": 5.05}, "band_edges_from_the_vacuum_eV": {"r²SCAN+rVV10": {"highest_filled": -6.3, "lowest_empty": -1.64}, "HSE06-D3(BJ)": {"highest_filled": -6.95, "lowest_empty": -1.9}}, "dipole_e_Å": -0.97}, {"state": "the leaving gas", "is": "a molecule of AlC₂H₆F", "lengths_Å": {"Al142–F133": 1.66}, "bonded_neighbours_Å": {"F133": "Al142 1.66", "Al142": "F133 1.66, C144 1.94, C148 1.94"}, "bader_charges_e": {"F133": -0.89, "Al142": 2.41}, "homo_lumo_gap_eV": {"r²SCAN+rVV10": 6.15, "HSE06-D3(BJ)": 6.7}}]}, "structures": {"about": "Positions in Å of the reacting groups and the atoms that hold them, with the vacuum along +z. The minima and saddles are r²SCAN+rVV10's. The slab is periodic in its plane, so two bonded atoms may be printed a cell apart.", "the path's start": "N79 2.00 1.40 11.53; Si85 1.54 2.25 12.94; N94 2.19 3.81 13.14; N99 -0.14 2.34 12.95; F133 2.08 1.37 14.22; Al142 2.11 1.36 16.21; Cl143 0.32 2.52 16.43; C144 1.93 -0.56 16.50; H145 2.78 -1.14 16.12; H146 1.89 -0.78 17.57; H147 1.02 -0.97 16.06; C148 3.78 2.30 16.53; H149 4.66 1.78 16.14; H150 3.79 3.32 16.13; H151 3.96 2.40 17.61", "the saddle": "N79 1.96 1.39 11.62; Si85 1.48 2.21 13.08; N94 2.22 3.75 13.19; N99 -0.18 2.44 12.89; F133 3.22 1.02 14.16; Al142 3.04 0.98 15.90; Cl143 0.94 1.72 15.31; C144 2.88 -0.83 16.58; H145 3.82 -1.39 16.51; H146 2.62 -0.82 17.65; H147 2.11 -1.43 16.08; C148 4.10 2.39 16.71; H149 5.17 2.19 16.61; H150 3.91 3.38 16.27; H151 3.90 2.48 17.78", "the surface after the step": "N79 1.99 1.39 11.56; Si85 1.53 2.23 13.01; N94 2.19 3.81 13.11; N99 -0.15 2.37 12.94; Cl143 2.05 1.34 14.80"}, "notes_on_the_results": {"doubts": ["The crystal's own narrow channels run straight through the slab, to its held back. Its lowest empty level lies at its back."]}, "run_times": ["search for a molecule's low forms with the learned potential OrbMol-v2, 2 runs (10 atoms): 18 to 21 s each on 8 vCPUs (AMD EPYC).", "search for the step's paths with the learned potential PET-MAD and D3(BJ) (151 atoms): 5,353 s on 16 vCPUs (AMD EPYC).", "r²SCAN+rVV10 relaxation, with the learned potential PET-MAD choosing the steps, 7 runs (141 to 151 atoms): 66 to 112 s each on 16 vCPUs (AMD EPYC, Intel Xeon).", "r²SCAN+rVV10 single point, with a search for lower electronic states, 11 runs (141 to 151 atoms): 69 to 138 s each on 16 vCPUs (AMD EPYC, AMD EPYC 9755, Intel Xeon, Intel Xeon 6975P-C).", "r²SCAN+rVV10 relaxation of a molecule in the DFT code, with the learned potential PET-MAD choosing the steps, 3 runs (10 atoms): 19 to 30 s each on 8 vCPUs (AMD EPYC).", "r²SCAN+rVV10 single point of a molecule in the DFT code, with a search for lower electronic states, 5 runs (10 atoms): 26 to 54 s each on 8 vCPUs (AMD EPYC).", "r²SCAN+rVV10 search for saddles and their ends in the DFT code, with the learned potential PET-MAD choosing the steps (151 atoms): 983 s on 16 vCPUs (Intel Xeon).", "rev-vdW-DF2 single point of a molecule in the DFT code, with a search for lower electronic states, 4 runs (10 atoms): 18 to 37 s each on 8 vCPUs (AMD EPYC).", "RPBE single point of a molecule in the DFT code, with a search for lower electronic states, 4 runs (10 atoms): 11 to 16 s each on 8 vCPUs (AMD EPYC).", "HSE06-D3(BJ) single point of a molecule in the DFT code, with a search for lower electronic states, 4 runs (10 atoms): 27 to 37 s each on 8 vCPUs (AMD EPYC).", "ωB97M-V single point of a molecule in the DFT code, with a search for lower electronic states, 2 runs (10 atoms): 50 to 68 s each on 8 vCPUs (AMD EPYC).", "rev-vdW-DF2 single point, with a search for lower electronic states, 3 runs (141 atoms): 35 to 78 s each on 16 vCPUs (AMD EPYC, Intel Xeon).", "RPBE single point, with a search for lower electronic states, 3 runs (141 atoms): 25 to 36 s each on 16 vCPUs (AMD EPYC).", "HSE06-D3(BJ) single point, with a search for lower electronic states, 3 runs (141 atoms): 12 to 18 s each on one H200.", "ωB97M-V single point, with a search for lower electronic states, 3 runs (141 atoms): 25 to 32 s each on one H200.", "rev-vdW-DF2 single points on 3 structures in the DFT code, with a search for lower electronic states (151 atoms): 293 s on 16 vCPUs (Intel Xeon).", "RPBE single points on 3 structures in the DFT code, with a search for lower electronic states (151 atoms): 272 s on 16 vCPUs (Intel Xeon).", "HSE06-D3(BJ) single points on 3 structures in the DFT code, with a search for lower electronic states (151 atoms): 49 s on one H100.", "ωB97M-V single points on 3 structures in the DFT code, with a search for lower electronic states (151 atoms): 97 s on one H100.", "r²SCAN+rVV10 force constants by finite differences in the DFT code, 4 runs (141 to 151 atoms): 464 to 2,070 s each on 16 vCPUs (AMD EPYC, Intel Xeon).", "r²SCAN+rVV10 force constants by finite differences in the DFT code, 2 runs (10 atoms): 241 to 284 s each on 8 vCPUs (AMD EPYC).", "search for bound states with the learned potential PET-MAD and D3(BJ) (151 atoms): 389 s on 16 vCPUs (Intel Xeon).", "search for low forms with the learned potential PET-MAD and D3(BJ) (141 atoms): 1,810 s on 16 vCPUs (AMD EPYC).", "r²SCAN+rVV10 relaxation of a molecule in the DFT code, with the learned potential OrbMol-v2 choosing the steps, 2 runs (10 atoms): 19 to 28 s each on 16 vCPUs (AMD EPYC).", "a run of the DFT code that needed more memory, 2 runs (10 atoms): 33 to 49 s each on 8 vCPUs (AMD EPYC).", "ωB97M-V single point of a molecule in the DFT code, with a search for lower electronic states, 2 runs (10 atoms): 17 to 19 s each on one H200.", "single points of a molecule or a capped cluster in HSE06-D3(BJ), ωB97M-V, r²SCAN+rVV10, in a triple-zeta basis, in the DFT code, 6 runs (10 to 21 atoms): 8 to 32 s each on 8 vCPUs (AMD EPYC, Intel Xeon).", "CCSD(T) of a molecule or a capped cluster in a triple-zeta basis, with MP2 in a quadruple-zeta one, in the DFT code, 4 runs (10 to 11 atoms): 22 to 61 s each on 8 vCPUs (AMD EPYC, Intel Xeon).", "CCSD(T) of a molecule or a capped cluster in a triple-zeta basis, with MP2 in a quadruple-zeta one, in the DFT code, 2 runs (21 atoms): 145 to 151 s each on 16 vCPUs (Intel Xeon)."]}